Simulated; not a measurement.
{"formula": "Ca2NiAuN", "space_group": "P4/mmm", "property": "Bader charges", "method": {"name": "r²SCAN, with Bader's analysis of the density", "program": "our DFT code", "known_error": "In our tests on over 100 crystals, our DFT code's and VASP's mean charges of an element differed by 0.01 e in the median, and by about 0.3 e at most, in perchlorates, where our DFT code's match a calculation with all the electrons."}, "notes": ["A Bader charge is not an oxidation state: in a salt it's usually smaller, and in an alloy it also counts how the atoms share the space.", "Our own script averages the atoms' charges, and gives any maximum of the density on a bond between two like atoms of a non-metal or metalloid to those atoms.", "Electrons between the atoms, as in an electride, count as an atom's unless the density has a maximum there.", "The values leave out spin–orbit coupling."], "caution": "The crystal's structure or ground state is in some doubt; see the notes after the results.", "values": {"mean_charges_e": {"Ca": 1.4, "Ni": 0.07, "Au": -1.31, "N": -1.56}, "mean_basin_volumes_Å3": {"Ca": 13.0, "Ni": 17.2, "Au": 32.5, "N": 13.8}}, "structure": {"cell": {"a": 4.987, "c": 3.596}, "sites": [["Ca", "2e", 0, 0.5, 0.5], ["Ni", "1a", 0, 0, 0], ["Au", "1c", 0.5, 0.5, 0], ["N", "1b", 0, 0, 0.5]], "relaxed_in": "r²SCAN", "starting_structure": "a calculated one from the Alexandria database"}, "ground_state": {"method": "r²SCAN", "program": "our DFT code", "energy_above_hull_meV_per_atom": 23, "magnetic_order": "antiferromagnetic"}, "notes_on_the_results": {"notes": ["The remaining notes are on the crystal's structure and ground state.", "Only some starts reach its moments, and DFT often gives such a metal moments that the real one lacks, so this one's may not be real."]}, "run_times": {"this_property": ["Our DFT code, r²SCAN single point with Bader charges (10 atoms, 504 k-points, spin-polarised): 22 s on 16 vCPUs (AMD EPYC)."]}}